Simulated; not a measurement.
{"formula": "BaNd2FeS5", "space_group": "I4/mcm", "property": "altermagnetism and spin splitting", "method": {"name": "r²SCAN", "program": "our DFT code", "known_error": "Its classing of a given order agreed with a second analysis for all 137 antiferromagnets in our tests, so it is as sure as the calculated order and structure."}, "notes": ["The class leaves out the moments of the 4f electrons that are held in the core, and so holds only while those have no order of their own.", "The remaining notes are on the crystal's structure and ground state.", "Nd is calculated as trivalent, with its 4f electrons held in the core, so their moment and levels are left out. Its PAW file is pslibrary's, regenerated with an added f projector that was set by agreement with VASP.", "r²SCAN can choose the wrong magnetic order, or give one to a crystal that really has none."], "caution": "The crystal's structure or ground state is in some doubt; see the notes after the results.", "structure": {"cell": {"a": 7.89, "c": 13.5}, "sites": [["Ba", "4a", 0, 0, 0.25], ["Nd", "8h", 0.1619, 0.6619, 0], ["Fe", "4b", 0, 0.5, 0.25], ["S", "4c", 0, 0, 0], ["S", "16l", 0.1484, 0.6484, 0.3643]], "relaxed_in": "r²SCAN", "starting_structure": "a calculated one from the Materials Project"}, "values": {"is_altermagnet_without_4f_moments": false, "largest_spin_moment_within_a_sphere_without_4f_moments_μB": 3.23}, "ground_state": {"method": "r²SCAN", "program": "our DFT code", "energy_above_hull_meV_per_atom": 17, "magnetic_order_without_4f_moments": "antiferromagnetic"}, "notes_on_the_results": {"notes": ["In the calculated order, spins are opposed in half of the Fe–Fe pairs at 5.58 Å and in none at 6.75 Å. The real crystal's pattern can be another.", "It isn't an altermagnet, since a translation takes one spin's atoms to the other's, which makes the two spins' bands the same at every k-point. None of the orders that were searched is one.", "The remaining notes are on the crystal's structure and ground state.", "Calculated moments can open a gap as narrow as this crystal's in one that is really a metal, as r²SCAN's do in TaSe₂, though a real gap may also be wider."]}}